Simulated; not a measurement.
{"formula": "Ir2AuIn4", "space_group": "R-3m", "property": "Mössbauer parameters", "of": {"nucleus": "197Au"}, "method": {"name": "r²SCAN", "program": "dft", "known_error": "Those of linear gold(I) were 11 to 38% too small, and those of square-planar gold(III) up to 1.9 mm/s off, most of all where the measured one is near zero."}, "notes": ["Spin–orbit coupling is left out, which can move the gradients at and beside Ir, Au and In. In our tests it moved some heavy elements' by next to nothing, and Bi's in Bi₂Se₃ by over half.", "The line was fitted to shifts from −1.47 to +2.45 mm/s, so one outside that range may be further off."], "structure": {"cell": {"a": 4.283, "c": 28.35}, "sites": [["Ir", "6c", 0, 0, 0.0969], ["Au", "3a", 0, 0, 0], ["In", "6c", 0, 0, 0.1963], ["In", "6c", 0, 0, 0.39]], "relaxed_in": "r²SCAN", "starting_structure": "a calculated one from the Alexandria database"}, "values": {"sites": {"Au": {"isomer_shift_mm_per_s": null, "quadrupole_splitting_mm_per_s": -4.83, "Vzz_1e21_V_per_m2": -45.5, "asymmetry": 0, "Vzz_axis": "along c (towards a neighbouring Ir)"}}}, "ground_state": {"method": "r²SCAN", "program": "dft", "energy_above_hull_meV_per_atom": 61, "magnetic_order": "none"}, "notes_on_the_results": {"notes": ["The parameters are for atoms at rest. Velocities are for the γ ray of 77.3 keV. The splitting has the sign of eQVzz, for the ground level's tabulated quadrupole moment Q of +547 mb (Stone, IAEA, INDC(NDS)-0833, 2021).", "At Au the isomer shift comes out as +3.09 mm/s.", "By Löwdin's projections in the DFT code, Au's d orbitals hold 9.65 electrons, and dxy + dx²−y² − (dxz + dyz)/2 − dz² is +0.06, with z along the axis of Vzz. These counts move charge from anions to cations, so they compare only between sites with like neighbours, and to about 0.03 electron. A positive imbalance makes Vzz more positive, but uneven p orbitals, which aren't counted, often outweigh it.", "The isomer shift is against a source in Pt, from the density at the nucleus by a straight line that is fitted to the measured shifts of 12 sites. It misses those by nearly a fifth of their range, so the shift isn't given as a value."]}, "run_times": {"this_property": ["r²SCAN single point with electric field gradients (7 atoms, 3,200 k-points): 76 s on 4 vCPUs (Intel Xeon).", "r²SCAN single point with electric field gradients on a coarser k-mesh as a check (7 atoms, 1,350 k-points): 40 s on 4 vCPUs (Intel Xeon).", "r²SCAN single point (7 atoms, 722 k-points): 21 s on 4 vCPUs (AMD EPYC).", "Together these used 9.1 vCPU-minutes."]}}